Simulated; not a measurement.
{"formula": "MgMnBr6", "space_group": "P-31m", "property": "Bader charges", "method": {"name": "r²SCAN+U+rVV10 (U = 1.7 eV on Mn), with Bader's analysis of the density", "program": "our DFT code", "known_error": "In our tests on over 100 crystals, our DFT code's and VASP's mean charges of an element differed by 0.01 e in the median, and by about 0.3 e at most, in perchlorates, where our DFT code's match a calculation with all the electrons."}, "notes": ["A Bader charge is not an oxidation state: in a salt it's usually smaller, and in an alloy it also counts how the atoms share the space.", "Our own script averages the atoms' charges, and gives any maximum of the density on a bond between two like atoms of a non-metal or metalloid to those atoms.", "The remaining notes are on the crystal's structure and ground state.", "In our tests on five chlorides and bromides, the gap in r²SCAN with a U was up to 1.5 eV too narrow.", "r²SCAN+U+rVV10 can choose the wrong magnetic order, or give one to a crystal that really has none."], "structure": {"cell": {"a": 6.443, "c": 6.381}, "sites": [["Mg", "1a", 0, 0, 0], ["Mn", "1b", 0, 0, 0.5], ["Br", "6k", 0.3108, 0, 0.2697]], "relaxed_in": "r²SCAN+U+rVV10 (U = 1.7 eV on Mn)", "starting_structure": "a calculated one from the Alexandria database"}, "values": {"mean_charges_e": {"Mg": 1.71, "Mn": 1.43, "Br": -0.52}, "mean_basin_volumes_Å3": {"Mg": 5.7, "Mn": 9.7, "Br": 35.5}}, "ground_state": {"method": "r²SCAN+U+rVV10", "program": "our DFT code", "energy_above_hull_meV_per_atom": 131, "magnetic_order": "ferromagnetic"}, "notes_on_the_results": {"notes": ["The remaining notes are on the crystal's structure and ground state.", "The crystal's relaxation began in space group C2/m with 8 atoms in the primitive cell, and ended within 0.03 Å of the higher symmetry of space group P-31m."]}, "run_times": {"this_property": ["Our DFT code, r²SCAN+U+rVV10 single point with Bader charges (8 atoms, 192 k-points, spin-polarised): 39 s on 16 vCPUs (Intel Xeon)."]}}